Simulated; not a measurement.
{"formula": "Ni2Pt", "space_group": "Cmcm", "property": "plasma frequency and Fermi velocity", "method": {"name": "r²SCAN", "program": "The DFT code and BoltzTraP2 26.3.1", "known_error": "In our tests on 28 metals, its plasma frequencies missed the measured ones by 13% in the median and were mostly too high, most of all in the magnets Fe and FeSn, at 1.7 and 2.6 times the measured."}, "notes": ["BoltzTraP2 interpolated the bands from 2964 irreducible k-points. The sums over the Fermi surface are at 300 K, without spin–orbit coupling. The plasma frequency is Drude's, unscreened. All electrons are taken to have one mean free path λ, which isn't calculated. Correlations that make electrons heavier are left out.", "These are the figures of the magnetic order that is given, and can change much with that order.", "The remaining notes are on the crystal's structure and ground state.", "r²SCAN can give a metal moments that are too large, or that the real one lacks, and can choose the wrong order."], "caution": "The crystal's structure or ground state is in some doubt; see the notes after the results.", "values": {"plasma_frequency_eV": 5.49, "rms_fermi_velocity_1e5_m_per_s": 3.51, "resistivity_times_mean_free_path_1e-16_ohm_m2": 7.52, "lowest_plasma_frequency_eV": 5.32, "highest_plasma_frequency_eV": 5.63, "resistivity_times_mean_free_path_along_best_axis_1e-16_ohm_m2": 6.99, "resistivity_times_mean_free_path_along_worst_axis_1e-16_ohm_m2": 8.31, "spin_polarisation_of_current_percent": 33}, "structure": {"cell": {"a": 7.707, "b": 4.457, "c": 4.312}, "sites": [["Ni", "8g", 0.1692, 0.1768, 0.25], ["Pt", "4c", 0, 0.6863, 0.25]], "relaxed_in": "r²SCAN", "starting_structure": "a calculated one from the Alexandria database"}, "ground_state": {"method": "r²SCAN", "program": "dft", "energy_above_hull_meV_per_atom": 60, "magnetic_order": "ferromagnetic"}, "notes_on_the_results": {"notes": ["The plasma frequency is 5.63 eV along a, 5.51 along b and 5.32 along c, with a root mean square of 5.49.", "The resistivity times λ is 6.99 × 10⁻¹⁶ Ω m² along c, 7.39 along a and 8.31 along b, with a harmonic mean of 7.52.", "The mean plasma frequency is 4.48 eV for the majority spin and 3.18 eV for the minority spin, which add in squares. In these sums the two spins have 0.15 and 1.01 states per eV and atom, with root-mean-square velocities of 8.01 and 2.18 × 10⁵ m/s. With one relaxation time, the current's spin polarisation is 33%, in favour of the majority spin.", "The remaining notes are on the crystal's structure and ground state.", "Another structure of this formula, one from Alexandria in space group Cmcm too but with its atoms arranged differently, lies 53 meV per atom below the crystal."]}, "run_times": {"this_property": ["r²SCAN single point with band energies, 13 runs (6 atoms, 1,152 k-points, spin-polarised): from 14 s (bands at 571 k-points) to 44 s (bands at 320 k-points) on 16 vCPUs, summing to 5.5 min.", "BoltzTraP2, band interpolation and Boltzmann transport, 4 runs (6 atoms): from 38 s (16 bands, 170 irreducible k-points) to 2.1 min (17 bands, 2,964 irreducible k-points) on 4 vCPUs (AMD EPYC), summing to 4.4 min.", "Together these used 1.8 vCPU-hours."]}}